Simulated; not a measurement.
{"formula": "C7H7ClO2S", "space_group": "P2_1/c", "property": "Bader charges", "method": {"name": "r²SCAN+rVV10, with Bader's analysis of the density", "program": "our DFT code", "known_error": "In our tests on over 100 crystals, our DFT code's and VASP's mean charges of an element differed by 0.01 e in the median, and by about 0.3 e at most, in perchlorates, where our DFT code's match a calculation with all the electrons."}, "notes": ["Sites are numbered by element in the order of the structure's list, and are given only where an element's atoms differ by 0.05 e or more.", "A Bader charge is not an oxidation state: in a salt it's usually smaller, and in an alloy it also counts how the atoms share the space.", "Our own script averages the atoms' charges, and gives any maximum of the density on a bond between two like atoms of a non-metal or metalloid to those atoms.", "The remaining notes are on the crystal's structure and ground state.", "In a crystal of molecules, the gap in r²SCAN+rVV10 was typically 35 to 45% narrower than by G₀W₀ in our tests."], "values": {"mean_charges_e": {"C": 0.23, "H": 0.1, "O": -1.15, "S": 0.28, "Cl": -0.31}, "charges_of_unlike_sites_e": {"C1": 0.46, "C2": 0.54, "C3": 0.55, "C4": 0.47, "C5": -0.23, "C6": -0.24, "C7": 0.09, "H1": 0.06, "H2": 0.08, "H3": 0.13, "H4": 0.09, "H5": 0.1, "H6": 0.12, "H7": 0.1}, "mean_basin_volumes_Å3": {"C": 8.9, "H": 5.9, "O": 13.3, "S": 27.8, "Cl": 30.2}}, "structure": {"cell": {"a": 10.078, "b": 5.578, "c": 14.778, "beta": 113.92}, "sites": [["C", "4e", 0.0765, 0.1858, 0.3848], ["C", "4e", 0.0783, 0.2179, 0.632], ["C", "4e", 0.1368, 0.0229, 0.6987], ["C", "4e", 0.1533, 0.5541, 0.9113], ["C", "4e", 0.18, 0.1121, 0.1396], ["C", "4e", 0.2816, 0.0493, 0.7571], ["C", "4e", 0.2932, 0.534, 1.0016], ["H", "4e", 0.049, 0.25, 0.445], ["H", "4e", 0.1437, 0.182, 0.8691], ["H", "4e", 0.1664, 0.5502, 0.5971], ["H", "4e", 0.1724, 0.6194, 0.8477], ["H", "4e", 0.2748, 0.4982, 0.068], ["H", "4e", 0.3519, 0.5696, 0.3138], ["H", "4e", 0.3627, 0.1037, 0.4916], ["O", "4e", 0.0535, 0.6633, 0.204], ["O", "4e", 0.0634, 0.7267, 0.9332], ["S", "4e", 0.3454, 0.1865, 0.2303], ["Cl", "4e", 0.3931, 0.6884, 0.5232]], "relaxed_in": "r²SCAN+rVV10", "starting_structure": "a measured one from the Crystallography Open Database"}, "ground_state": {"method": "r²SCAN+rVV10", "program": "our DFT code", "energy_above_hull_meV_per_atom": 286, "magnetic_order": "none"}, "notes_on_the_results": {"notes": ["The remaining notes are on the crystal's structure and ground state.", "Its volume ends 7% smaller than in the measured structure from which it began. The calculation leaves out thermal and zero-point expansion."]}, "run_times": {"this_property": ["Our DFT code, r²SCAN+rVV10 single point with Bader charges (72 atoms, 60 k-points): 59 s on 16 vCPUs (Intel Xeon)."]}}